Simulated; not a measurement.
{"formula": "RbKAu4As2", "space_group": "I-4", "property": "spin–orbit splittings at the band edges", "method": {"name": "r²SCAN with spin–orbit coupling", "program": "dft", "known_error": "In our tests on 11 semiconductors with no atom heavier than tellurium, r²SCAN's split-off energies were typically 5% under the measured ones (in Carrier and Wei, arXiv:cond-mat/0403409), while its gaps are usually too narrow, and its spin splittings have had only one test against measurement (Sakano et al., arXiv:1205.3005)."}, "notes": ["The bands, and so the gap, were made self-consistent with spin–orbit coupling, with no atom moved.", "Coordinates of k are in the reciprocal axes of the conventional cell.", "The remaining notes are on the crystal's structure and ground state.", "With spin–orbit coupling a gap in r²SCAN+rVV10 is usually too narrow, so it needn't be nearer the real one than the gap without."], "caution": "Some of these results are doubtful; see the notes after them.", "values": {"r²SCAN_gap_without_the_coupling_eV": 0.57, "r²SCAN_gap_with_the_coupling_eV": 0.41, "valence_top_at": "near k = (0.01, 0, 0.01)", "conduction_bottom_at": "near k = (0.41, 0.09, 1)", "valence_spin_splitting_meV": 5, "valence_spin_splitting_coefficient_α_eV_Å": 0.33, "conduction_spin_splitting_meV": 59}, "structure": {"cell": {"a": 5.667, "c": 15.786}, "sites": [["Rb", "2a", 0, 0, 0], ["K", "2c", 0, 0.5, 0.25], ["Au", "8g", 0.0311, 0.2492, 0.6255], ["As", "2b", 0, 0, 0.5], ["As", "2d", 0, 0.5, 0.75]], "relaxed_in": "r²SCAN+rVV10", "starting_structure": "a calculated one from the Open Quantum Materials Database"}, "ground_state": {"method": "r²SCAN+rVV10", "program": "dft", "energy_above_hull_meV_per_atom": 108, "magnetic_order": "none"}, "notes_on_the_results": {"notes": ["r²SCAN's gap with the coupling, 0.41 eV, is well under HSE06's with spin–orbit coupling, 0.78, which can make the spin splittings many times too large.", "Without the coupling, neither edge is a threefold level that lies clear of the other bands, so no split-off energy is given.", "Spins at the valence edge: the band's two branches lie 5.1 meV apart. The edge lies 0.008 Å⁻¹ from Γ, where time reversal makes them meet, and under 1 meV higher than the band there. Near Γ they part by 2αk, with a linear coefficient α of 0.33 eV Å across [0 0 1] and next to nothing along it. The two branches carry next to no spin. What they have is about 3% of a full spin, and its share on one axis, 50%, doesn't count.", "Spins at the conduction edge: the band's two branches lie 59 meV apart. The edge is a valley away from the k-points at which time reversal makes them meet, so it has no linear coefficient. Of such points the band comes nearest to the edge at Γ, 225 meV higher, near which its branches part by 2αk, with α of 0.53 eV Å across [0 0 1] and next to nothing along it.", "The remaining notes are on the crystal's structure and ground state.", "At its size, the gap in r²SCAN+rVV10 is typically 20 to 40% too narrow, by our tests, and can be under half the real one."]}, "run_times": {"this_property": ["r²SCAN single point, 2 runs (8 atoms): 9 s (32 k-points) and 15 s (147 k-points) on 4 vCPUs (Intel Xeon).", "r²SCAN single point with band energies, 5 runs (8 atoms, 100 k-points): from 21 s (bands at 5 k-points) to 45 s (bands at 85 k-points) on 4 vCPUs (Intel Xeon), summing to 2.3 min.", "r²SCAN+SOC single point with band energies (8 atoms, 75 k-points, with a search for the band edges over many further k-points): 54 s on 16 vCPUs (Intel Xeon).", "Together these used 25 vCPU-minutes."]}}